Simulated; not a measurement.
{"formula": "BaIrO3", "space_group": "Pm-3m", "property": "the elastic constants, and the bulk, shear and Young's moduli, in a hybrid", "method": {"name": "small strains in a hybrid, starting from the crystal as relaxed in B3LYP", "program": "dft", "run_in": "B3LYP", "in_general": "The crystal is strained slightly along each independent direction, in the hybrid that relaxed it and its own magnetic order. Each cell's atoms are relaxed on a coarse k-mesh, and r²SCAN's change of stress on a fine one corrects for that, except in a magnetic or correlated insulator, or where a strain nearly closes r²SCAN's gap. The moduli are Hill's means at 0 K. The DFT code relaxes the crystal and each strained cell's atoms, and gives the stresses. Our own scripts combine them and fit the constants.", "caveats": ["Those differ slightly, which adds to the error of any difference between the runs, and can by itself fail a check."]}, "caution": "Some of these results are doubtful; see the notes after them.", "structure": {"cell": {"a": 4.064}, "sites": [["Ba", "1a", 0, 0, 0], ["Ir", "1b", 0.5, 0.5, 0.5], ["O", "3c", 0, 0.5, 0.5]], "relaxed_in": "B3LYP", "starting_structure": "a calculated one from the Materials Project"}, "values": {"bulk_modulus_in_GPa": null, "shear_modulus_in_GPa": null, "Young's_modulus_in_GPa": null}, "notes_on_the_results": {"notes": ["There are no reliable elastic constants in B3LYP. A strained cell lies 4.1 meV per atom higher than it would if its stress were linear in the strain, so the stresses give no reliable elastic constants. That can happen where a strain lets an open shell's orbitals or spins settle into another state, or where the crystal is near an instability.", "A linear fit to the stresses all the same gives, in GPa, C₁₁ = 169, C₁₂ = 165, C₄₄ = 79.9 (atoms relaxed under strains of about 2%, averaged over magnetic domains). By those the crystal would be mechanically unstable. These numbers may be far off, and don't count as results."]}, "run_times": {"this_calculation": ["r²SCAN relaxation in a fixed cell for the elastic constants, 6 runs (10 atoms, 1,372 k-points, spin-polarised): from 79 s to 3.0 min (both of those: 3 steps) on 16 vCPUs, summing to 13 min.", "B3LYP relaxation in a fixed cell for the elastic constants, 5 runs (10 atoms, 108 k-points, spin-polarised): from 5.8 min (3 steps) to 66 min (18 steps) on 16 vCPUs, summing to 1.7 h.", "r²SCAN single point for the elastic constants, 18 runs (10 atoms, spin-polarised): from 18 s (108 k-points) to 32 s (128 k-points) on 4 vCPUs, summing to 7.8 min.", "r²SCAN single point for the elastic constants, 6 runs (10 atoms, 1,372 k-points, spin-polarised): 18 s to 1.9 min each on 16 vCPUs, summing to 7.0 min.", "B3LYP single point for the elastic constants, 4 runs (10 atoms, 128 k-points, spin-polarised): 3.2 to 13 min each on 16 vCPUs, summing to 31 min.", "Together these used 41 vCPU-hours."]}}